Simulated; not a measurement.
{"formula": "(H3O)2ZrF6", "space_group": "C2/c", "property": "refractive index and optical absorption", "method": {"name": "r²SCAN+rVV10 by independent particles, moved to HSE06's gap, without excitons, local fields, phonons or spin–orbit coupling", "program": "dft", "known_error": "In our tests on 54 crystals with direct gaps over 1.2 eV, it missed the refractive index measured below the gap by 3% on average, while Abbe numbers were about a quarter too high, and absorption near the edge was often only half the measured."}, "notes": ["Local fields would lower the index and the absorption most for light polarised perpendicular to its chains.", "The onsets share the error of HSE06's gap. In our tests on 19 crystals other than halides to which it gave over 6 eV, HSE06 missed the measured gap, mostly an edge of absorption, by 0.65 eV on average, and was usually too narrow.", "The remaining notes are on the crystal's structure and ground state.", "The gap in r²SCAN+rVV10 is typically 20 to 30% too narrow, by our tests."], "structure": {"cell": {"a": 6.892, "b": 12.484, "c": 6.662, "beta": 109.51}, "sites": [["Zr", "4e", 0, 0.0498, 0.25], ["O", "8f", 0.0688, 0.3227, 0.0011], ["H", "8f", 0.0846, 0.3184, 0.573], ["H", "8f", 0.1164, 0.2693, 0.1207], ["H", "8f", 0.1147, 0.3979, 0.0547], ["F", "8f", 0.0078, 0.0916, 0.5563], ["F", "8f", 0.1883, 0.1906, 0.3042], ["F", "8f", 0.2018, 0.5009, 0.1401]], "relaxed_in": "r²SCAN+rVV10", "starting_structure": "a calculated one from the Materials Project"}, "values": {"refractive_index_at_long_wavelengths": 1.49, "electronic_permittivity": 2.21, "refractive_index_at_589_nm": 1.49, "refractive_index_at_589_nm_by_polarisation": {"at 23° from c": 1.46, "along b": 1.5, "at 42° from a": 1.52}, "birefringence_at_long_wavelengths": 0.058, "birefringence_at_589_nm": 0.059, "abbe_number": 90, "onset_of_direct_absorption_at_1_per_μm_eV": 8.69, "onset_above_band_gap_eV": 0.01, "onset_of_direct_absorption_at_10_per_μm_eV": 9.11, "direct_absorption_at_589_nm_per_μm": 0, "efficiency_of_an_ideal_solar_cell_0.5_μm_thick_by_direct_absorption_percent": 0.0}, "ground_state": {"method": "r²SCAN+rVV10", "program": "dft", "energy_above_hull_meV_per_atom": 0, "magnetic_order": "none"}, "notes_on_the_results": {"notes": ["Every transition is moved up by 1.58 eV, which makes the least direct gap 8.69 eV, as in HSE06. That is also its band gap, to within 0.02 eV.", "The transition across r²SCAN+rVV10's least direct gap, at Γ, is weak: its Kane energy 2|p|²/m is 0.10 eV, as a mean over polarisations. The first transition at that point whose mean Kane energy is 1 eV or more lies 1.48 eV higher.", "Some polarisation reaches 1 per μm at 8.69 eV, and at 8.90 eV all of them do, a spread of 0.21 eV. The first polarisation lies perpendicular to the ab plane and the last along b, 90° apart.", "Up to 16 eV, the mean ε₂, smoothed, has peaks of 0.93 at 9.3 eV, 1.1 at 10.1 eV and 3.3 at 11.7 eV."]}, "run_times": {"this_property": ["HSE06 single point with band energies (30 atoms, 3×3×3 k-mesh, bands at 9 k-points): 26 s on 16 vCPUs (AMD EPYC).", "r²SCAN+rVV10 single point with independent-particle optics, 2 runs (30 atoms, 80 k-points): 13 s (1 k-point for the optics, 65 empty bands) and 2.6 min (87 empty bands) on 16 vCPUs (AMD EPYC).", "Together these used 51 vCPU-minutes."]}}